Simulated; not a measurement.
{"formula": "Ti4CoN2", "space_group": "Cmcm", "property": "orbital make-up of the electronic states", "method": {"name": "r²SCAN, with Löwdin's projections of the states", "program": "our DFT code", "known_error": "In our tests on 61 crystals, our DFT code and VASP agreed within 0.05 eV on a centre and 1 point on a share nine times in ten, but another choice of orbitals often changes a share by 10 to 60% of itself, and typically moves a centre by 0.1 eV, or by 0.3 for an early metal's d and 0.7 for a metal's p."}, "notes": ["Our DFT code projects the states on free atoms' orbitals, made orthogonal by Löwdin's method, and our own script averages over energy, so counts and shares are approximate.", "A shell's centre is the mean energy of the middle 80% of its filled states, over all its element's atoms, and its marks are the means around their 10% and 90% points. Its count includes its share of the bonds, so a formally empty shell has one too.", "What a shell has below the lowest energy that is counted, as in the 2s bands of N, O and F, is left out, so its count can be short.", "Energies are from the Fermi level, and states are counted down to −12 eV. A shell may have gaps between its marks, so its centre is a mean and needn't be a level. Weight in a distant band can pull a mark far out, and the centre too.", "Densities of states are of both spins, and are converged to about 5%, except beside narrow peaks and in dips. Those at the Fermi level are averaged over about 0.1 eV, so beside a steep edge they take in its tail.", "The rest of the states lies in shells that aren't named, such as most elements' outer s, or in no orbital, as between the atoms. Most metals' empty p shells aren't projected on, so their neighbours' counts and shares take in part of that weight.", "The remaining notes are on the crystal's structure and ground state.", "r²SCAN can give a metal moments that are too large, or that the real one lacks, and can choose the wrong order."], "values": {"filled_shells": {"Ti 3d": {"electrons_per_atom": 2.7, "centre_eV": -2.49, "lower_mark_eV": -5.6, "upper_mark_eV": -0.5}, "Co 3d": {"electrons_per_atom": 7.8, "centre_eV": -2.3, "lower_mark_eV": -3.1, "upper_mark_eV": -1.1}, "N 2p": {"electrons_per_atom": 4.2, "centre_eV": -5.21, "lower_mark_eV": -6.4, "upper_mark_eV": -3.6}}, "states_at_the_fermi_level_per_eV_per_atom": 0.42, "mean_states_per_eV_per_atom_in_ranges_from_the_fermi_level": {"−1.5 to 0 eV": 0.64, "−0.3 to 0 eV": 0.48, "0 to 0.3 eV": 0.48, "0 to 1.5 eV": 0.63}, "shares_at_the_fermi_level_percent": {"Ti 3d": 69, "Co 3d": 19, "N 2p": 4, "the rest": 8}, "states_at_the_fermi_level_per_eV_per_atom_of_its_element": {"Ti 3d": 0.51, "Co 3d": 0.57, "N 2p": 0.054}}, "structure": {"cell": {"a": 3.002, "b": 10.154, "c": 10.747}, "sites": [["Ti", "4a", 0, 0, 0], ["Ti", "4c", 0, 0.4283, 0.25], ["Ti", "8f", 0, 0.2671, 0.61], ["Co", "4c", 0, 0.1103, 0.25], ["N", "8f", 0, 0.3656, 0.0594]], "relaxed_in": "r²SCAN", "starting_structure": "a calculated one from the Alexandria database"}, "ground_state": {"method": "r²SCAN", "program": "our DFT code", "energy_above_hull_meV_per_atom": 21, "magnetic_order": "antiferromagnetic"}, "notes_on_the_results": {"notes": ["Within 1.5 eV of the Fermi level the density of states, per eV and atom and averaged over about 0.1 eV, is highest (1.08) at −1.05 eV. Within 1.5 eV of the Fermi level it is lowest (0.40) at −0.50 eV."]}, "run_times": {"this_property": ["Our DFT code, r²SCAN single point with density of states (28 atoms, 192 k-points, 924-point k-mesh for the density of states, spin-polarised): 3.8 min on 16 vCPUs (AMD EPYC)."]}}